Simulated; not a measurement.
{"formula": "Rb3NaCe2Se6", "space_group": "C2/m", "property": "relaxed structure and formation energy", "method": {"name": "r²SCAN+rVV10", "program": "dft", "known_error": "On compounds with a large volume per atom in our tests, it missed measured formation enthalpies by 0.06 eV per atom and volumes by 1.7% on average. Its competing phases and elements may have used any of our builds. Put on one zero, their energies agreed within 0.13 meV per atom in nine of ten, but about one magnetic run in fifty ended in another state."}, "notes": ["A learned potential took the relaxation's first steps, and DFT finished it. No distortion of lower symmetry was looked for, except any that an order of spins or orbitals brings, so the crystal may be unstable against one.", "The hull is built from a list of measured and predicted phases of these elements, in the same method. Most of those were relaxed by a learned potential and then loosely by DFT, which in a few left the potential's cell as it was.", "A label such as Rb1 counts that element's sites, in the structure's order.", "The formation energy is relative to bcc Rb, bcc Na, fcc Ce and trigonal Se.", "Our list of phases has no other structure of this formula, so none was compared.", "r²SCAN leaves the 4f electron of trivalent Ce at the Fermi level, which can make an insulator a metal. A partly filled 4f shell has several states in r²SCAN, and a calculation can end in one that is up to 0.1 eV per atom above the lowest.", "The gap in r²SCAN+rVV10 is typically 20 to 30% too narrow, by our tests."], "caution": "Some of these results are doubtful; see the notes after them.", "values": {"formation_energy_eV_per_atom": -1.715, "energy_above_hull_meV_per_atom": 0, "cohesive_energy_eV_per_atom": 4.09, "band_gap_eV": 1.25, "gap_is_direct": false, "least_direct_gap_eV": 1.28, "density_g_per_cm3": 4.55, "volume_Å3_per_atom": 31.43, "magnetic_order": "none", "dimensions_of_bonding": 3, "is_polar": false, "nearest_neighbours_Å": {"Ce–Se": 2.87, "Na–Se": 3.04, "Rb–Se": 3.33}, "neighbours": {"Rb1": "6 Se (2 at 3.33 and 4 at 3.48 Å) [RbSe₆ octahedron, angles 76 to 104°]", "Rb2": "6 Se (2 at 3.38, 2 at 3.43 and 2 at 3.48 Å) [RbSe₆ octahedron, angles 75 to 108°]", "Na": "6 Se (2 at 3.04 and 4 at 3.09 Å) [NaSe₆ octahedron, angles 83 to 97°]", "Ce": "6 Se at 2.87 Å [CeSe₆ octahedron, angles 82 to 94°]", "Se1": "2 Ce at 2.87 Å, 1 Na at 3.04 Å and 3 Rb (1 at 3.33 and 2 at 3.43 Å)", "Se2": "2 Ce at 2.87 Å, 1 Na at 3.09 Å and 3 Rb (1 at 3.38 and 2 at 3.48 Å)"}, "lowest_mixture_of_other_formulas": [{"formula": "RbCeSe2", "space_group": "R-3m", "share_of_atoms": 0.5, "formation_energy_eV_per_atom": -2.017, "structure_is_from": "the Materials Project"}, {"formula": "Rb2Se2", "space_group": "Pbam", "share_of_atoms": 0.25, "formation_energy_eV_per_atom": -1.117, "structure_is_by_analogy": true}, {"formula": "Na2CeSe3", "space_group": "C2/m", "share_of_atoms": 0.25, "formation_energy_eV_per_atom": -1.663, "structure_is_from": "Alexandria"}], "energy_above_that_mixture_meV_per_atom": -12}, "structure": {"cell": {"a": 7.465, "b": 12.918, "c": 8.202, "beta": 107.47}, "sites": [["Rb", "2a", 0, 0, 0], ["Rb", "4g", 0, 0.343, 0], ["Na", "2d", 0, 0.5, 0.5], ["Ce", "4h", 0, 0.1675, 0.5], ["Se", "4i", 0.2114, 0, 0.6949], ["Se", "8j", 0.2448, 0.322, 0.7006]], "relaxed_in": "r²SCAN+rVV10", "before_relaxation": {"source": "a calculated one from the Alexandria database", "space_group": "C2/m", "cell": {"a": 7.572, "b": 13.111, "c": 8.307, "beta": 107.61}, "sites": [["Rb", "2a", 0, 0, 0], ["Rb", "4g", 0, 0.3418, 0], ["Na", "2d", 0, 0.5, 0.5], ["Ce", "4h", 0, 0.1674, 0.5], ["Se", "4i", 0.2078, 0, 0.6938], ["Se", "8j", 0.2455, 0.3205, 0.6977]]}}, "notes_on_the_results": {"notes": ["Through its 6 Se, Na shares edges with 6 Ce. Through its 6 Se, Ce shares edges with 3 Na and 3 Ce. That count leaves out Rb.", "The relaxed crystal is itself among the listed phases, one from Alexandria.", "No moments survive from a start with parallel spins.", "The band gap is indirect, from the zone-boundary point k = (0.5, 0.5, 0) to the zone-boundary point k = (0, 0, 0.5). The least direct gap lies at the zone-boundary point k = (0.5, 0.5, 0). Here k is in the reciprocal axes of the conventional cell.", "Its Ce comes out tetravalent, with no moment, which is doubtful in a compound without N, O, F or Cl: in our tests Ce was trivalent in all 30 such compounds that had a gap and a measured structure, though most of their formulas ask for that. So the real crystal, if it exists, may have moments on Ce, and then a narrower gap or none, whatever the method's usual error."]}, "run_times": {"relaxation_and_ground_state": ["The learned potential PET-MAD, first guess at the structure, which DFT may not use (12 atoms): 10 s on 4 vCPUs (AMD EPYC).", "r²SCAN+rVV10 single point (12 atoms, 3×3×3 k-mesh, spin-polarised): 25 s on 4 vCPUs (AMD EPYC).", "r²SCAN+rVV10 single point (12 atoms, 5×5×5 k-mesh): 8 s on 16 vCPUs (AMD EPYC).", "r²SCAN+rVV10 relaxation (12 atoms, 3×3×3 k-mesh, 5 steps): 16 s on 16 vCPUs (Intel Xeon).", "r²SCAN+rVV10 single point with band energies, 2 runs (12 atoms, 3×3×3 k-mesh): 17 s (bands at 45 k-points) and 20 s (bands at 77 k-points) on 16 vCPUs (Intel Xeon).", "r²SCAN+rVV10 single point with band energies (12 atoms, 3×3×3 k-mesh, bands at 17 k-points): 16 s on 4 vCPUs (AMD EPYC).", "Together these used 20 vCPU-minutes."]}}